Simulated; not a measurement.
{"formula": "LaNiPdSbAs", "space_group": "P4/nmm", "property": "plasma frequency and Fermi velocity", "method": {"name": "r²SCAN", "program": "The DFT code and BoltzTraP2 26.3.1", "known_error": "In our tests on 28 metals, its plasma frequencies missed the measured ones by 13% in the median and were mostly too high, most of all in the magnets Fe and FeSn, at 1.7 and 2.6 times the measured."}, "notes": ["BoltzTraP2 interpolated the bands from 270 irreducible k-points. The sums over the Fermi surface are at 300 K, without spin–orbit coupling. The plasma frequency is Drude's, unscreened. All electrons are taken to have one mean free path λ, which isn't calculated. Correlations that make electrons heavier are left out."], "structure": {"origin_choice": 2, "cell": {"a": 4.476, "c": 9.907}, "sites": [["La", "2c", 0.25, 0.25, 0.2689], ["Ni", "2c", 0.25, 0.25, 0.5945], ["Pd", "2a", 0.75, 0.25, 0], ["Sb", "2c", 0.25, 0.25, 0.8514], ["As", "2b", 0.75, 0.25, 0.5]], "relaxed_in": "r²SCAN", "starting_structure": "a calculated one from the Open Quantum Materials Database"}, "values": {"plasma_frequency_eV": 3.62, "rms_fermi_velocity_1e5_m_per_s": 5.45, "resistivity_times_mean_free_path_1e-16_ohm_m2": 21.5, "lowest_plasma_frequency_eV": 2.61, "highest_plasma_frequency_eV": 4.03, "resistivity_times_mean_free_path_along_best_axis_1e-16_ohm_m2": 17.1, "resistivity_times_mean_free_path_along_worst_axis_1e-16_ohm_m2": 44.3}, "ground_state": {"method": "r²SCAN", "program": "dft", "energy_above_hull_meV_per_atom": 0, "magnetic_order": "none"}, "notes_on_the_results": {"notes": ["The plasma frequency is 4.03 eV in the ab plane and 2.61 along c, with a root mean square of 3.62. On their own k-mesh, these sums have 0.34 states per eV and atom at the Fermi level.", "The resistivity times λ is 17.1 × 10⁻¹⁶ Ω m² in the ab plane and 44.3 along c, with a harmonic mean of 21.5."]}, "run_times": {"this_property": ["r²SCAN single point with band energies (10 atoms, 256 k-points, bands at 50 k-points): 23 s on 4 vCPUs (AMD EPYC).", "r²SCAN single point with band energies, 4 runs (10 atoms, 256 k-points): from 11 s (bands at 115 k-points) to 24 s (bands at 320 k-points) on 16 vCPUs (AMD EPYC), summing to 65 s.", "BoltzTraP2, band interpolation and Boltzmann transport, 3 runs (10 atoms, 6 bands): from 2 s (50 irreducible k-points) to 4 s (270 irreducible k-points) on 4 vCPUs (AMD EPYC), summing to 9 s.", "Together these used 19 vCPU-minutes."]}}